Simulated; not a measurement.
{"formula": "Sc4PdAl", "space_group": "F-43m", "property": "electric field gradients and quadrupole couplings", "method": {"name": "r²SCAN", "program": "our DFT code", "known_error": "In our tests on 74 crystals, none a known magnet or with a U, 83 quadrupole couplings lay typically 10% from the measured ones, but small ones can be far off, and in four salts with nearly degenerate d orbitals Fe's Mössbauer splittings were mostly 1.6 to 3 times too large."}, "notes": ["The gradients are for atoms at rest. Vzz is the tensor's principal value of largest size. A coupling is the size of eQVzz/h, for the isotope's tabulated quadrupole moment Q (Stone, IAEA, INDC(NDS)-0833, 2021). A site's number counts its element's sites in the structure's order.", "The gradient at Pd is what is left of large parts that cancel. In our repeats of gradients over 0.3 × 10²¹ V/m² that passed our other checks, our DFT code's and VASP's sizes differed by over a quarter at 3 of 36 sites of Pd and 12 of 55 of Pt.", "The gradients are those of the magnetic state, whose order, uneven filling of the orbitals or slight distortion can give a site a gradient or an asymmetry that the structure's symmetry forbids. Where it makes a site's atoms differ, the largest is given. An NQR line leaves out the hyperfine field of that order, which would split it."], "caution": "Some of these results are doubtful; see the notes after them.", "structure": {"cell": {"a": 12.678}, "sites": [["Sc", "16e", 0.1084, 0.1084, 0.1084], ["Sc", "24f", 0.3154, 0, 0], ["Sc", "24g", 0.5582, 0.25, 0.25], ["Pd", "16e", 0.8966, 0.8966, 0.8966], ["Al", "16e", 0.3315, 0.3315, 0.3315]], "relaxed_in": "r²SCAN", "starting_structure": "a calculated one from the Alexandria database"}, "values": {"sites": {"Sc1": {"Vzz_1e21_V_per_m2": 0.84, "asymmetry": 0.0, "isotope": "45Sc", "quadrupole_coupling_size_MHz": 4.47, "highest_NQR_line_MHz": 0.959}, "Sc2": {"Vzz_1e21_V_per_m2": 0.41, "asymmetry": 0.12, "isotope": "45Sc", "quadrupole_coupling_size_MHz": 2.2, "highest_NQR_line_MHz": 0.47}, "Sc3": {"Vzz_1e21_V_per_m2": -3.06, "asymmetry": 0.31, "isotope": "45Sc", "quadrupole_coupling_size_MHz": 16.3, "highest_NQR_line_MHz": 3.46}, "Pd": {"Vzz_1e21_V_per_m2": 14.7, "asymmetry": 0.0, "isotope": "105Pd", "quadrupole_coupling_size_MHz": 234, "highest_NQR_line_MHz": 70.2}, "Al": {"Vzz_1e21_V_per_m2": 1.5, "asymmetry": 0.0, "Vzz_axis": "along ⟨111⟩", "isotope": "27Al", "quadrupole_coupling_size_MHz": 5.32, "highest_NQR_line_MHz": 1.6}}}, "ground_state": {"method": "r²SCAN", "program": "our DFT code", "energy_above_hull_meV_per_atom": 8, "magnetic_order": "ferromagnetic"}, "notes_on_the_results": {"notes": ["Among the atoms of Al, Vzz lies along 4 different directions.", "By Löwdin's projections, Al's p orbital along the axis of Vzz holds 0.81 electrons, and the two across it 0.99 each on average. These counts move charge from anions to cations, so they compare only between sites with like neighbours, and to about 0.03 electron. In our tests an imbalance of under 0.2 electron followed the gradient poorly.", "At Sc1, Sc2, Sc3 and Pd, a coarser mesh of k-points may change the gradient by up to a quarter, or by 0.04 × 10²¹ V/m² where it is small.", "The remaining notes are on the crystal's structure and ground state.", "DFT often gives a metal weak moments that the real one lacks, so this one's may not be real."]}, "run_times": {"this_property": ["Our DFT code, r²SCAN single point with electric field gradients, 2 runs (24 atoms, spin-polarised): 91 s (6×6×6 k-mesh) and 2.0 min (7×7×7 k-mesh) on 16 vCPUs (Intel Xeon).", "Our DFT code, r²SCAN single point (24 atoms, 6×6×6 k-mesh, spin-polarised): 2.0 min on 16 vCPUs (Intel Xeon).", "Together these used 89 vCPU-minutes."]}}